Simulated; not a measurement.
{"formula": "AlVO4", "space_group": "I-4", "property": "orbital make-up of the electronic states", "method": {"name": "r²SCAN, with Löwdin's projections of the states", "program": "our DFT code", "known_error": "In our tests on 61 crystals, our DFT code and VASP agreed within 0.05 eV on a centre and 1 point on a share nine times in ten, but another choice of orbitals often changes a share by 10 to 60% of itself, and typically moves a centre by 0.1 eV, or by 0.3 for an early metal's d and 0.7 for a metal's p."}, "notes": ["Our DFT code projects the states on free atoms' orbitals, made orthogonal by Löwdin's method, and our own script averages over energy, so counts and shares are approximate.", "A shell's centre is the mean energy of the middle 80% of its filled states, over all its element's atoms, and its marks are the means around their 10% and 90% points. Its count includes its share of the bonds, so a formally empty shell has one too.", "What a shell has below the lowest energy that is counted, as in the 2s bands of N, O and F, is left out, so its count can be short.", "Energies are from the valence-band top, and states are counted down to −12 eV. A shell may have gaps between its marks, so its centre is a mean and needn't be a level. Weight in a distant band can pull a mark far out, and the centre too.", "The shares of the highest filled and the lowest empty state are means over any states that are degenerate with them. Those within 0.3 eV can differ, since a flatter band nearby can outweigh that state.", "The rest of the states lies in shells that aren't named, such as most elements' outer s, or in no orbital, as between the atoms. Most metals' empty p shells aren't projected on, so their neighbours' counts and shares take in part of that weight.", "The remaining notes are on the crystal's structure and ground state.", "In our tests on thirteen oxides of pentavalent V, the gap in r²SCAN was from 13% narrower than the measured one to 30% wider, and more often wider."], "caution": "The crystal's structure or ground state is in some doubt; see the notes after the results.", "structure": {"cell": {"a": 5.547, "c": 7.937}, "sites": [["Al", "2a", 0, 0, 0], ["V", "2c", 0, 0.5, 0.25], ["O", "8g", 0.0439, 0.2536, 0.1267]], "relaxed_in": "r²SCAN", "starting_structure": "a calculated one from the Alexandria database"}, "values": {"filled_shells": {"Al 3p": {"electrons_per_atom": 0.6, "centre_eV": -3.05, "lower_mark_eV": -3.9, "upper_mark_eV": -1.0}, "V 3d": {"electrons_per_atom": 2.9, "centre_eV": -3.2, "lower_mark_eV": -4.5, "upper_mark_eV": -2.0}, "O 2p": {"electrons_per_atom": 4.9, "centre_eV": -2.07, "lower_mark_eV": -4.2, "upper_mark_eV": -0.3}}, "shares_within_0.3_eV_of_the_valence_band_top_percent": {"O 2p": 98, "V 3d": 1, "the rest": 1}, "shares_within_0.3_eV_of_the_conduction_band_bottom_percent": {"V 3d": 68, "O 2p": 24, "Al 3p": 4, "the rest": 3}, "shares_of_the_highest_filled_state_percent": {"O 2p": 99, "the rest": 1}, "shares_of_the_lowest_empty_state_percent": {"V 3d": 68, "O 2p": 20, "Al 3p": 9, "the rest": 3}}, "ground_state": {"method": "r²SCAN", "program": "our DFT code", "energy_above_hull_meV_per_atom": 40, "magnetic_order": "none"}, "notes_on_the_results": {"notes": ["The remaining notes are on the crystal's structure and ground state.", "The crystal lies 40 meV per atom above another structure of this formula, one from the Materials Project in space group P-1."]}, "run_times": {"this_property": ["Our DFT code, r²SCAN single point with density of states (6 atoms, 7×7×7 k-mesh, 14×14×14 k-mesh for the density of states): 14 s on 16 vCPUs (AMD EPYC)."]}}